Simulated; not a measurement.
{"formula": "AgAu3Zn2", "space_group": "Cmmm", "property": "relaxed structure and formation energy", "method": {"name": "r²SCAN", "program": "dft", "known_error": "On alloys and other crystals with few anions or none in our tests, it missed measured formation enthalpies by 0.05 eV per atom and volumes by 1.5% on average. Its competing phases and elements may have used any of our builds. Put on one zero, their energies agreed within 0.13 meV per atom in nine of ten, but about one magnetic run in fifty ended in another state."}, "notes": ["A learned potential took the relaxation's first steps, and DFT finished it. No distortion of lower symmetry was looked for, except any that an order of spins or orbitals brings, so the crystal may be unstable against one.", "The values with spin–orbit coupling rest on a further run, with no atom moved. All the others leave it out.", "The hull is built from a list of measured and predicted phases of these elements, in the same method. Most of those were relaxed by a learned potential and then loosely by DFT, which in a few left the potential's cell as it was.", "In our tests the cohesive energies of 22 transition metals missed by 0.4 eV per atom on average, and a compound carries its elements' errors in proportion.", "The states at the Fermi level are averaged over about 0.1 eV.", "A label such as Au1 counts that element's sites, in the structure's order.", "The formation energy is relative to fcc Ag, fcc Au and hcp Zn.", "Our list of phases has no other structure of this formula, so none was compared."], "caution": "Some of these results are doubtful; see the notes after them.", "values": {"formation_energy_eV_per_atom": -0.166, "energy_above_hull_meV_per_atom": 19, "cohesive_energy_eV_per_atom": 2.85, "band_gap_eV": 0.0, "states_at_fermi_level_per_eV_per_atom": 0.24, "unenhanced_sommerfeld_coefficient_mJ_per_K2_per_mol_of_atoms": 0.56, "density_g_per_cm3": 14.1, "volume_Å3_per_atom": 16.28, "magnetic_order": "none", "formation_energy_with_spin_orbit_eV_per_atom": -0.168, "band_gap_with_spin_orbit_eV": 0.0, "states_at_fermi_level_with_spin_orbit_per_eV_per_atom": 0.25, "dimensions_of_bonding": 3, "is_polar": false, "nearest_neighbours_Å": {"Au–Zn": 2.66, "Ag–Au": 2.77}, "neighbours": {"Ag": "8 Au (4 at 2.77 and 4 at 2.92 Å), 2 Ag at 3.09 Å and 4 Zn at 3.17 Å", "Au1": "4 Zn at 2.66 Å, 4 Ag at 2.77 Å and 2 Au at 3.09 Å", "Au2": "6 Zn (2 at 2.70 and 4 at 2.79 Å), 2 Ag at 2.92 Å and 4 Au (2 at 3.00 and 2 at 3.09 Å)", "Zn": "8 Au (2 at 2.66, 2 at 2.70 and 4 at 2.79 Å), 2 Zn at 3.09 Å and 2 Ag at 3.17 Å"}, "lowest_mixture_of_other_formulas": [{"formula": "AgAu2Zn", "space_group": "P4/mmm", "share_of_atoms": 0.667, "formation_energy_eV_per_atom": -0.162, "structure_is_by_analogy": true}, {"formula": "AuZn", "space_group": "P2_13", "share_of_atoms": 0.333, "formation_energy_eV_per_atom": -0.232, "structure_is_by_analogy": true}], "energy_above_that_mixture_meV_per_atom": 19}, "structure": {"cell": {"a": 4.61, "b": 13.73, "c": 3.087}, "sites": [["Ag", "2a", 0, 0, 0], ["Au", "2c", 0.5, 0, 0.5], ["Au", "4j", 0, 0.1803, 0.5], ["Zn", "4i", 0, 0.3418, 0]], "relaxed_in": "r²SCAN", "before_relaxation": {"source": "a calculated one from the Alexandria database", "space_group": "Cmmm", "cell": {"a": 4.617, "b": 13.801, "c": 3.178}, "sites": [["Ag", "2a", 0, 0, 0], ["Au", "2c", 0.5, 0, 0.5], ["Au", "4j", 0, 0.18, 0.5], ["Zn", "4i", 0, 0.3414, 0]]}}, "notes_on_the_results": {"notes": ["In a separate calculation of its elastic constants at 0 K, a strain lowered the structure's energy, so it came out mechanically unstable. These values are for it undistorted.", "The AuZn in the mixture lies 10 meV per atom below a measured form, which is in space group Pm-3m (COD 1510322).", "The relaxed crystal is itself among the listed phases, one from Alexandria.", "No lower state came from starting with parallel spins."]}, "run_times": {"relaxation_and_ground_state": ["The learned potential PET-MAD, first guess at the structure, which DFT may not use (6 atoms): 10 s on 4 vCPUs (Intel Xeon).", "r²SCAN single point, 5 runs (6 atoms): from 6 s (105 k-points, spin-polarised) to 14 s (864 k-points) on 4 vCPUs (AMD EPYC), summing to 51 s.", "r²SCAN relaxation (6 atoms, 384 k-points, 6 steps): 19 s on 4 vCPUs (AMD EPYC).", "r²SCAN single point with band energies (6 atoms, 432 k-points, bands at 359 k-points): 9 s on 16 vCPUs (AMD EPYC).", "r²SCAN single point with density of states (6 atoms, 256 k-points, 2,048-point k-mesh for the density of states): 18 s on 4 vCPUs (AMD EPYC).", "r²SCAN+SOC single point with density of states (6 atoms, 256 k-points, 2,048-point k-mesh for the density of states): 22 s on 16 vCPUs (AMD EPYC).", "Together these used 15 vCPU-minutes."]}}